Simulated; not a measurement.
{"formula": "BaSrNbWO6", "space_group": "F-43m", "property": "phonon spectrum", "method": {"name": "harmonic phonons by finite displacements in r²SCAN+U", "program": "Our DFT code for the forces and phonopy 4.13 for the dynamical matrices, with our own scripts for the force constants, their interpolation and the sums", "known_error": "In our tests of r²SCAN, 11 of 136 crystals with a measured structure had an imaginary mode, and in 7 crystals whose lowest mode was at 20i to 73i cm⁻¹, VASP's lay within 9 cm⁻¹ of it. Those tests had phonopy's usual interpolation, and not this one, which hasn't been tested against measurement. It's least sure for the softest sound waves, which it can make too stiff or too soft, above all in layers, chains or molecules."}, "notes": ["The force constants are from frozen waves at 4 distinct wavevectors, on a superlattice that is at least 11 Å across.", "Its magnetic state has less symmetry than its space group, as has any distortion that comes with it, which can split modes, and where it makes two kinds of one named point, the softer is listed.", "The LO–TO splitting is from Born charges and ε∞ found by perturbation theory in our DFT code with PBEsol+U, on the crystal as relaxed in PBEsol+U, with a U of 6.2 eV on W, so the longitudinal modes and the highest frequency are less sure than the rest.", "The zone's boundary is listed only where a wave doubles the cell.", "A negative frequency is an imaginary one.", "The values leave out spin–orbit coupling.", "The remaining notes are on the crystal's structure and ground state.", "The gap in r²SCAN+U may be too narrow, but a U on Mo or W can also open a gap in a crystal that is really a metal.", "The magnetic orders were compared without spin–orbit coupling, which is strong on W, and can change which is lowest.", "r²SCAN+U can choose the wrong magnetic order, or give one to a crystal that really has none."], "caution": "Some of these results are doubtful; see the notes after them.", "values": {"has_imaginary_modes": true, "most_imaginary_frequency_cm-1": -66, "most_imaginary_at": "Γ", "highest_frequency_cm-1": 766, "optical_frequencies_at_gamma_cm-1": [-66, -56, -56, 83, 83, 84, 125, 125, 126, 254, 254, 255, 280, 280, 293, 334, 334, 341, 378, 384, 384, 562, 562, 569, 648, 664, 752], "frequencies_at_zone_boundary_cm-1": {"X": [-33, 70, 70, 83, 99, 99, 108, 108, 145, 150, 195, 195, 207, 225, 225, 298, 298, 313, 334, 334, 372, 372, 400, 442, 555, 555, 557, 656, 712, 765], "L": [73, 73, 86, 88, 89, 113, 131, 135, 147, 162, 164, 179, 206, 223, 231, 241, 287, 288, 339, 343, 377, 386, 402, 431, 602, 614, 629, 636, 714, 753]}, "dispersion_cm-1": {"(ζ, 0, 0)": {"ζ = 0": [-66, -56, -56, 0, 0, 0, 83, 84, 102, 125, 126, 139, 254, 255, 256, 280, 281, 293, 334, 341, 377, 378, 384, 410, 562, 569, 648, 664, 717, 752], "ζ = 1/2*": [-33, 58, 59, 77, 79, 93, 117, 117, 118, 127, 139, 161, 215, 236, 244, 286, 291, 291, 336, 339, 379, 386, 390, 424, 566, 572, 614, 667, 721, 757], "ζ = 1": [27, 69, 69, 82, 99, 99, 108, 109, 146, 149, 176, 194, 206, 224, 225, 302, 310, 311, 332, 333, 366, 375, 404, 440, 552, 558, 563, 668, 712, 759]}, "(ζ, ζ, 0)": {"ζ = 0": [-66, -56, -56, 0, 0, 0, 83, 84, 102, 125, 126, 139, 254, 255, 256, 280, 281, 293, 334, 341, 377, 378, 384, 410, 562, 569, 648, 664, 717, 752], "ζ = 1/2*": [71, 73, 82, 89, 91, 109, 122, 127, 135, 148, 167, 169, 208, 213, 243, 258, 283, 304, 336, 349, 378, 379, 402, 428, 576, 597, 623, 642, 715, 757], "ζ = 1": [-33, 70, 70, 83, 99, 99, 108, 108, 145, 150, 195, 195, 207, 225, 225, 298, 298, 313, 334, 334, 372, 372, 400, 442, 555, 555, 557, 656, 712, 765]}, "(ζ, ζ, ζ)": {"ζ = 0": [-66, -56, -56, 0, 0, 0, 83, 83, 102, 125, 126, 139, 254, 255, 256, 280, 281, 293, 334, 338, 374, 381, 384, 412, 562, 567, 648, 664, 719, 752], "ζ = 1/4*": [55, 56, 77, 84, 84, 92, 96, 99, 103, 130, 131, 133, 241, 242, 245, 267, 286, 291, 338, 338, 379, 385, 390, 422, 577, 584, 642, 656, 716, 753], "ζ = 1/2": [73, 73, 86, 88, 89, 113, 131, 135, 147, 162, 164, 179, 206, 223, 231, 241, 287, 288, 339, 343, 377, 386, 402, 431, 602, 614, 629, 636, 714, 753]}}, "density_of_states": {"bin_width_cm-1": 40, "percent_of_modes": [0, 9, 14, 11, 6, 8, 4, 7, 7, 8, 5, 0, 0, 0, 7, 4, 3, 3, 2, 1], "percent_imaginary": 0.3}, "mean_frequency_cm-1": null, "zero_point_energy_meV_per_atom": null, "vibrational_entropy_J_per_K_mol_atoms": null, "isochoric_heat_capacity_J_per_K_mol_atoms": null}, "structure": {"cell": {"a": 8.157}, "sites": [["Ba", "4a", 0, 0, 0], ["Sr", "4b", 0.5, 0.5, 0.5], ["Nb", "4c", 0.25, 0.25, 0.25], ["W", "4d", 0.75, 0.75, 0.75], ["O", "24g", 0.0058, 0.25, 0.25]], "relaxed_in": "r²SCAN+U (U = 3 eV on W)", "starting_structure": "a calculated one from the Materials Project"}, "ground_state": {"method": "r²SCAN+U", "program": "our DFT code", "energy_above_hull_meV_per_atom": 55, "magnetic_order": "antiferromagnetic"}, "notes_on_the_results": {"notes": ["For the interpolation, each force constant, apart from the dipoles' part, which is summed by Ewald's method, is shared among its pair's periodic images, with weights that fall as the seventh power of their distance, and the shares are then adjusted to meet Born and Huang's conditions of rotational invariance and zero stress. That leaves the modes at the superlattice's own wavevectors as they were calculated.", "There are imaginary modes at 2 of the 4 wavevectors that were calculated. The lowest calculated mode is 66i cm⁻¹ at Γ. It has 100% of its kinetic energy on O. O moves furthest. So the crystal would distort at 0 K, unless zero-point motion prevents it. Heat can make such a structure stable, which harmonic phonons can't show.", "The optical frequencies at Γ are without the shift of the longitudinal modes, which takes none above the highest.", "The sums over the modes don't count as values, since they need every mode to be real. With every imaginary mode, which is 0.3% of all, taken as a real one of the same size, the sums over the zone give a mean frequency of 301 cm⁻¹, a zero-point energy of 55.9 meV per atom, and at 298 K an entropy of 24.9 and a heat capacity of 20.3 J/(K·mol of atoms). The lowest gap in the spectrum runs from 356 to 366 cm⁻¹.", "The forces are those of its calculated antiferromagnetic order at 0 K.", "The dispersion's lines are in the reciprocal axes of the conventional cell, and run from Γ up to the wave that doubles the primitive cell. A point with * is interpolated, which is least sure for the lowest branches, and can make a real mode imaginary, or an imaginary one real. At ζ = 0 the longitudinal modes have their shift for that direction. The moments make some equivalent directions unlike. Each line is only one of those, and its indices don't say which.", "The remaining notes are on the crystal's structure and ground state.", "The lowest calculated mixture of competing phases rests on the fitted energy of W, with which that metal's compounds are usually off by 0.1 eV for each of its atoms, and seldom by over 0.3. Alloys and other metal-rich compounds of W are left out in r²SCAN+U, and one of them might lower the mixture."]}, "run_times": {"this_property": ["Our DFT code, r²SCAN+U single point, 48 runs (spin-polarised): from 17 s (20 atoms, 256 k-points) to 3.9 min (40 atoms, 128 k-points) on 16 vCPUs, summing to 79 min.", "Our DFT code, PBEsol+U single point, 2 runs (20 atoms, spin-polarised): 20 s (36 k-points) and 44 s (150 k-points) on 4 vCPUs (Intel Xeon).", "Our DFT code, PBEsol+U relaxation (20 atoms, 36 k-points, spin-polarised, 5 steps): 39 s on 4 vCPUs (Intel Xeon).", "Our DFT code, PBEsol+U single point with band energies, 3 runs (20 atoms, 150 k-points, spin-polarised): from 11 s (bands at 33 k-points) to 42 s (bands at 66 k-points) on 16 vCPUs, summing to 78 s.", "Our DFT code, PBEsol+U DFPT permittivity and Born charges with their ground state (20 atoms, 64 k-points, further k-points of its own for the field's response, spin-polarised): 50 s on 16 vCPUs (Intel Xeon).", "phonopy, phonon spectrum and thermal properties from given force constants (10 atoms): 3 s on 4 vCPUs (Intel Xeon).", "phonopy, phonon spectrum and thermal properties from given force constants (10 atoms): 22 s on 1 vCPU (Intel Xeon).", "phonopy, phonon density of states from given force constants (10 atoms): 9 s on 1 vCPU (Intel Xeon).", "phonopy, phonon dispersion from given force constants (10 atoms): 1 s on 1 vCPU (Intel Xeon).", "Together these used 22 vCPU-hours."]}}